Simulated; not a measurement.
{"series": "Core levels after adsorption of BCl3 on bare Cu", "what_changes": "the face", "about": "These values are gathered from the members' own records, and the series may have further members that aren't given here. A pair of members is compared in the methods that have both. The methods disagree on it if two put it in opposite orders, each by more than any stated margin, and it's otherwise too close to tell if one is within that margin. Signs are counted likewise. A percentage is null where the mean size is within the margin. Agreement between methods doesn't show that they're right.", "quantities": [{"quantity": "B 1s binding energy from the Fermi level, in eV", "methods_and_checks": ["Plane-wave PAW DFT in VASP 6.6.1, as the difference of total energies with and without a core hole, corrected on a surface for the hole's periodic images. Each functional takes the same structure, which r²SCAN+rVV10 in our DFT code relaxed, mostly from a learned potential's proposal. Each element's binding energies are tied to one measured line, so the functionals' agreement on their size shows little, and it's their changes between members that test them. The runs have a frozen core, and on our test molecules r²SCAN's 2p shifts of Al, Si, P and S were on average 6 to 7% larger than all-electron PySCF's, by up to 0.6 eV, and some metals' were off by as large a share or more. A small shift whose initial- and final-state parts nearly cancel can be off by a larger one. A member with unlike atoms of an element gives the sort that its note names. Unless the quantity names an element, that atom can be of another element from one member to the next, as the one that binds comes first. Outside metals each face has its own zero, its vacuum level, so a change of binding energy between faces includes that of their potentials, and spectra wouldn't show it as it stands. Members can differ in their site and coverage, and their own records have the known errors."], "members": [{"member": "bare Cu(111)", "note": "1s of B in BCl3, bonded to 3 Cl, and to 3 Cu of the surface; its sort is unchecked against measurements", "r²SCAN": 191.44, "RPBE": 191.74, "PBEsol": 191.71}, {"member": "bare Cu(100)", "note": "1s of B in BCl3, bonded to 3 Cl, and to 2 Cu of the surface; its sort is unchecked against measurements", "r²SCAN": 191.25, "RPBE": 191.56, "PBEsol": 191.53}], "agreement": {"margin": 0.1, "all methods": {"on_each_member's_sign": {"agree": 2, "disagree": 0}, "on_each_pair's_order": {"agree": 1, "disagree": 0}}, "RPBE against r²SCAN": {"on_each_member's_sign": {"agree": 2, "disagree": 0}, "on_each_pair's_order": {"agree": 1, "disagree": 0}, "mean_difference": 0.305, "mean_absolute_difference_as_percent_of_the_mean_size": 0.2, "mean_absolute_difference_in_changes_between_members_as_percent_of_their_mean_size": 5.3}, "PBEsol against r²SCAN": {"on_each_member's_sign": {"agree": 2, "disagree": 0}, "on_each_pair's_order": {"agree": 1, "disagree": 0}, "mean_difference": 0.275, "mean_absolute_difference_as_percent_of_the_mean_size": 0.1, "mean_absolute_difference_in_changes_between_members_as_percent_of_their_mean_size": 5.3}}}, {"quantity": "shift from free BCl3's B bonded to 3 Cl, in eV", "methods_and_checks": ["Plane-wave PAW DFT in VASP 6.6.1, as the difference of total energies with and without a core hole, corrected on a surface for the hole's periodic images. Each functional takes the same structure, which r²SCAN+rVV10 in our DFT code relaxed, mostly from a learned potential's proposal. Each element's binding energies are tied to one measured line, so the functionals' agreement on their size shows little, and it's their changes between members that test them. The runs have a frozen core, and on our test molecules r²SCAN's 2p shifts of Al, Si, P and S were on average 6 to 7% larger than all-electron PySCF's, by up to 0.6 eV, and some metals' were off by as large a share or more. A small shift whose initial- and final-state parts nearly cancel can be off by a larger one. A member with unlike atoms of an element gives the sort that its note names. Unless the quantity names an element, that atom can be of another element from one member to the next, as the one that binds comes first. Outside metals each face has its own zero, its vacuum level, so a change of binding energy between faces includes that of their potentials, and spectra wouldn't show it as it stands. Members can differ in their site and coverage, and their own records have the known errors."], "members": [{"member": "bare Cu(111)", "note": "1s of B in BCl3, bonded to 3 Cl, and to 3 Cu of the surface; counted from free BCl3's B bonded to 3 Cl; its sort is unchecked against measurements", "r²SCAN": -3.69, "RPBE": -3.63, "PBEsol": -3.34}, {"member": "bare Cu(100)", "note": "1s of B in BCl3, bonded to 3 Cl, and to 2 Cu of the surface; counted from free BCl3's B bonded to 3 Cl; its sort is unchecked against measurements", "r²SCAN": -4.14, "RPBE": -4.04, "PBEsol": -3.77}], "agreement": {"margin": 0.1, "all methods": {"on_each_member's_sign": {"agree": 2, "disagree": 0}, "on_each_pair's_order": {"agree": 1, "disagree": 0}}, "RPBE against r²SCAN": {"on_each_member's_sign": {"agree": 2, "disagree": 0}, "on_each_pair's_order": {"agree": 1, "disagree": 0}, "mean_difference": 0.08, "mean_absolute_difference_as_percent_of_the_mean_size": 2.0, "mean_absolute_difference_in_changes_between_members_as_percent_of_their_mean_size": 8.9}, "PBEsol against r²SCAN": {"on_each_member's_sign": {"agree": 2, "disagree": 0}, "on_each_pair's_order": {"agree": 1, "disagree": 0}, "mean_difference": 0.36, "mean_absolute_difference_as_percent_of_the_mean_size": 9.2, "mean_absolute_difference_in_changes_between_members_as_percent_of_their_mean_size": 4.4}}}, {"quantity": "Cl 2p3/2 binding energy from the Fermi level, in eV", "methods_and_checks": ["Plane-wave PAW DFT in VASP 6.6.1, as the difference of total energies with and without a core hole, corrected on a surface for the hole's periodic images. Each functional takes the same structure, which r²SCAN+rVV10 in our DFT code relaxed, mostly from a learned potential's proposal. Each element's binding energies are tied to one measured line, so the functionals' agreement on their size shows little, and it's their changes between members that test them. The runs have a frozen core, and on our test molecules r²SCAN's 2p shifts of Al, Si, P and S were on average 6 to 7% larger than all-electron PySCF's, by up to 0.6 eV, and some metals' were off by as large a share or more. A small shift whose initial- and final-state parts nearly cancel can be off by a larger one. A member with unlike atoms of an element gives the sort that its note names. Unless the quantity names an element, that atom can be of another element from one member to the next, as the one that binds comes first. Outside metals each face has its own zero, its vacuum level, so a change of binding energy between faces includes that of their potentials, and spectra wouldn't show it as it stands. Members can differ in their site and coverage, and their own records have the known errors."], "members": [{"member": "bare Cu(111)", "note": "2p3/2 of Cl in BCl3, bonded to B, and to Cu of the surface; its sort is unchecked against measurements", "r²SCAN": 199.15, "RPBE": 199.18, "PBEsol": 199.16}, {"member": "bare Cu(100)", "note": "2p3/2 of Cl in BCl3, bonded to B, and to 2 Cu of the surface; its sort is unchecked against measurements", "r²SCAN": 199.48, "RPBE": 199.51, "PBEsol": 199.51}], "agreement": {"margin": 0.1, "all methods": {"on_each_member's_sign": {"agree": 2, "disagree": 0}, "on_each_pair's_order": {"agree": 1, "disagree": 0}}, "RPBE against r²SCAN": {"on_each_member's_sign": {"agree": 2, "disagree": 0}, "on_each_pair's_order": {"agree": 1, "disagree": 0}, "mean_difference": 0.03, "mean_absolute_difference_as_percent_of_the_mean_size": 0.0, "mean_absolute_difference_in_changes_between_members_as_percent_of_their_mean_size": 0.0}, "PBEsol against r²SCAN": {"on_each_member's_sign": {"agree": 2, "disagree": 0}, "on_each_pair's_order": {"agree": 1, "disagree": 0}, "mean_difference": 0.02, "mean_absolute_difference_as_percent_of_the_mean_size": 0.0, "mean_absolute_difference_in_changes_between_members_as_percent_of_their_mean_size": 6.1}}}, {"quantity": "shift from free BCl3's Cl bonded to B, in eV", "methods_and_checks": ["Plane-wave PAW DFT in VASP 6.6.1, as the difference of total energies with and without a core hole, corrected on a surface for the hole's periodic images. Each functional takes the same structure, which r²SCAN+rVV10 in our DFT code relaxed, mostly from a learned potential's proposal. Each element's binding energies are tied to one measured line, so the functionals' agreement on their size shows little, and it's their changes between members that test them. The runs have a frozen core, and on our test molecules r²SCAN's 2p shifts of Al, Si, P and S were on average 6 to 7% larger than all-electron PySCF's, by up to 0.6 eV, and some metals' were off by as large a share or more. A small shift whose initial- and final-state parts nearly cancel can be off by a larger one. A member with unlike atoms of an element gives the sort that its note names. Unless the quantity names an element, that atom can be of another element from one member to the next, as the one that binds comes first. Outside metals each face has its own zero, its vacuum level, so a change of binding energy between faces includes that of their potentials, and spectra wouldn't show it as it stands. Members can differ in their site and coverage, and their own records have the known errors."], "members": [{"member": "bare Cu(111)", "note": "2p3/2 of Cl in BCl3, bonded to B, and to Cu of the surface; counted from free BCl3's Cl bonded to B; its sort is unchecked against measurements", "r²SCAN": -2.88, "RPBE": -2.99, "PBEsol": -2.78}, {"member": "bare Cu(100)", "note": "2p3/2 of Cl in BCl3, bonded to B, and to 2 Cu of the surface; counted from free BCl3's Cl bonded to B; its sort is unchecked against measurements", "r²SCAN": -2.8, "RPBE": -2.9, "PBEsol": -2.68}], "agreement": {"margin": 0.1, "all methods": {"on_each_member's_sign": {"agree": 2, "disagree": 0}, "on_each_pair's_order": {"agree": 0, "disagree": 0, "too_close_to_tell": 1}}, "RPBE against r²SCAN": {"on_each_member's_sign": {"agree": 2, "disagree": 0}, "on_each_pair's_order": {"agree": 0, "disagree": 0, "too_close_to_tell": 1}, "mean_difference": -0.105, "mean_absolute_difference_as_percent_of_the_mean_size": 3.7, "mean_absolute_difference_in_changes_between_members_as_percent_of_their_mean_size": null}, "PBEsol against r²SCAN": {"on_each_member's_sign": {"agree": 2, "disagree": 0}, "on_each_pair's_order": {"agree": 0, "disagree": 0, "too_close_to_tell": 1}, "mean_difference": 0.11, "mean_absolute_difference_as_percent_of_the_mean_size": 3.9, "mean_absolute_difference_in_changes_between_members_as_percent_of_their_mean_size": null}}}, {"quantity": "shift from the substrate's own line, of a surface atom that the species has changed, in eV", "methods_and_checks": ["Plane-wave PAW DFT in VASP 6.6.1, as the difference of total energies with and without a core hole, corrected on a surface for the hole's periodic images. Each functional takes the same structure, which r²SCAN+rVV10 in our DFT code relaxed, mostly from a learned potential's proposal. Each element's binding energies are tied to one measured line, so the functionals' agreement on their size shows little, and it's their changes between members that test them. The runs have a frozen core, and on our test molecules r²SCAN's 2p shifts of Al, Si, P and S were on average 6 to 7% larger than all-electron PySCF's, by up to 0.6 eV, and some metals' were off by as large a share or more. A small shift whose initial- and final-state parts nearly cancel can be off by a larger one. A member with unlike atoms of an element gives the sort that its note names. Unless the quantity names an element, that atom can be of another element from one member to the next, as the one that binds comes first. Outside metals each face has its own zero, its vacuum level, so a change of binding energy between faces includes that of their potentials, and spectra wouldn't show it as it stands. Members can differ in their site and coverage, and their own records have the known errors."], "members": [{"member": "bare Cu(111)", "note": "2p3/2 of surface Cu bonded to 9 Cu, and to B and Cl of the species; its sort is unchecked against measurements", "r²SCAN": -0.01, "RPBE": -0.02, "PBEsol": -0.01}, {"member": "bare Cu(100)", "note": "2p3/2 of surface Cu bonded to 8 Cu, and to B and Cl of the species; its sort is unchecked against measurements", "r²SCAN": -0.03, "RPBE": -0.04, "PBEsol": -0.02}], "agreement": {"margin": 0.1, "all methods": {"on_each_member's_sign": {"agree": 0, "disagree": 0, "too_close_to_tell": 2}, "on_each_pair's_order": {"agree": 0, "disagree": 0, "too_close_to_tell": 1}}, "RPBE against r²SCAN": {"on_each_member's_sign": {"agree": 0, "disagree": 0, "too_close_to_tell": 2}, "on_each_pair's_order": {"agree": 0, "disagree": 0, "too_close_to_tell": 1}, "mean_difference": -0.01, "mean_absolute_difference_as_percent_of_the_mean_size": null, "mean_absolute_difference_in_changes_between_members_as_percent_of_their_mean_size": null}, "PBEsol against r²SCAN": {"on_each_member's_sign": {"agree": 0, "disagree": 0, "too_close_to_tell": 2}, "on_each_pair's_order": {"agree": 0, "disagree": 0, "too_close_to_tell": 1}, "mean_difference": 0.005, "mean_absolute_difference_as_percent_of_the_mean_size": null, "mean_absolute_difference_in_changes_between_members_as_percent_of_their_mean_size": null}}}]}